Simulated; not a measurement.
{"formula": "Ba4PdIn", "space_group": "C2/c", "property": "Bader charges", "method": {"name": "r²SCAN, with Bader's analysis of the density", "program": "our DFT code", "known_error": "In our tests on over 100 crystals, our DFT code's and VASP's mean charges of an element differed by 0.01 e in the median, and by about 0.3 e at most, in perchlorates, where our DFT code's match a calculation with all the electrons."}, "notes": ["A Bader charge is not an oxidation state: in a salt it's usually smaller, and in an alloy it also counts how the atoms share the space.", "Our own script averages the atoms' charges, and gives any maximum of the density on a bond between two like atoms of a non-metal or metalloid to those atoms.", "Electrons between the atoms, as in an electride, count as an atom's unless the density has a maximum there."], "caution": "The crystal's structure or ground state is in some doubt; see the notes after the results.", "values": {"mean_charges_e": {"Ba": 0.9, "Pd": -1.51, "In": -2.11}, "mean_basin_volumes_Å3": {"Ba": 39.5, "Pd": 38.2, "In": 65.5}}, "structure": {"cell": {"a": 10.551, "b": 15.316, "c": 7.592, "beta": 121.41}, "sites": [["Ba", "8f", 0.1178, 0.173, 0.0869], ["Ba", "8f", 0.2102, 0.4372, 0.2891], ["Pd", "4e", 0, 1, 0.25], ["In", "4e", 0, 0.6351, 0.25]], "relaxed_in": "r²SCAN", "starting_structure": "a calculated one from the Alexandria database"}, "ground_state": {"method": "r²SCAN", "program": "our DFT code", "energy_above_hull_meV_per_atom": 53, "magnetic_order": "ferromagnetic", "kind_of_order_is_decided_in_this_method": false}, "notes_on_the_results": {"notes": ["The remaining notes are on the crystal's structure and ground state.", "DFT often gives a metal weak moments that the real one lacks, so this one's may not be real."]}, "run_times": {"this_property": ["Our DFT code, r²SCAN single point with Bader charges (12 atoms, 160 k-points, spin-polarised): 1.8 min on 16 vCPUs (AMD EPYC)."]}}